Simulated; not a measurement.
{"formula": "TiOBr", "space_group": "Pmmn", "property": "effective masses", "method": {"name": "r²SCAN+U+rVV10 without spin–orbit coupling or phonons, as the bare bands' conductivity masses, averaged over each edge's carriers at 300 K", "program": "The DFT code and BoltzTraP2 26.3.1"}, "notes": ["The layers lie in the ab plane.", "A carrier's mass is the harmonic mean over directions.", "The distance to the next band is the least at one k-point, among the states within 0.1 eV of the edge.", "The moments are held in their order, which a real crystal may have lost at 300 K. Another order, even of nearly the same energy, can halve or double a heavy mass.", "Values are capped at 50 mₑ. A heavier mass is only rough, and the interpolation's noise can make it far too light.", "These masses can depend strongly on the U, and with the same U two codes differed by a quarter in one of our tests. Real carriers in such a crystal may hop as small polarons, which are left out.", "The remaining notes are on the crystal's structure and ground state.", "r²SCAN+U+rVV10 can choose the wrong magnetic order, or give one to a crystal that really has none.", "A U can give moments to a compound with one d electron that really has none, as it does the metal SrVO₃, and VO₂, whose ions really pair."], "caution": "Some of these results are doubtful; see the notes after them.", "structure": {"origin_choice": 2, "cell": {"a": 3.522, "b": 3.777, "c": 8.504}, "sites": [["Ti", "2a", 0.25, 0.25, 0.1107], ["O", "2b", 0.25, 0.75, 0.0495], ["Br", "2b", 0.25, 0.75, 0.6705]], "relaxed_in": "r²SCAN+U+rVV10 (U = 1.4 eV on Ti)", "starting_structure": "a measured one from the Crystallography Open Database"}, "values": {"electron_mass_mₑ": 2.2, "electron_masses_by_direction_mₑ": {"along b": 0.78, "along a": 10, "along c": "over 50"}, "electron_mass_within_layers_mₑ": 1.4, "electron_density_of_states_mass_mₑ": 5.0, "effective_density_of_conduction_states_at_300_K_per_cm3": 2.8e+20, "distance_to_the_next_conduction_band_of_its_spin_eV": 0.32, "hole_mass_mₑ": 3.7, "hole_masses_by_direction_mₑ": {"along a": 1.8, "along b": 5.7, "along c": 11}, "hole_mass_within_layers_mₑ": 2.8, "hole_density_of_states_mass_mₑ": 5.8, "effective_density_of_valence_states_at_300_K_per_cm3": 3.5e+20, "distance_to_the_next_valence_band_of_its_spin_eV": 0.02}, "ground_state": {"method": "r²SCAN+U+rVV10", "program": "dft", "energy_above_hull_meV_per_atom": 0, "magnetic_order": "antiferromagnetic"}, "notes_on_the_results": {"notes": ["Electrons: 0.78 mₑ along b, 10.0 along a and 230 along c, with a harmonic mean of 2.16. Within the layers the mass runs from 0.78 mₑ along b to 10.0 along a, with a harmonic mean of 1.45. Their density-of-states mass, with all bands and valleys, is 5.05 mₑ. At the edge's own wavevector, the next band of its spin lies 0.53 eV higher. Among the states within 0.1 eV of the edge, that vertical distance falls to about 0.32 eV.", "The gap of these bands, 1.30 eV, is well under HSE06's, 2.20, but HSE06 can overstate the gaps of such compounds, so either may be the nearer.", "The magnetic cell is twice as large as the crystal's primitive cell. That folds the bands, so the next band can be the same one, brought from another wavevector.", "The remaining notes are on the crystal's structure and ground state.", "The crystal's relaxation began in space group P2_1/m with 12 atoms in the primitive cell, and ended within 0.03 Å of the higher symmetry of space group Pmmn."], "on_the_method": {"known_error": "We have no test on magnets or on bands as narrow as its holes', whose masses depend strongly on the functional and the U, and whose real carriers often hop as small polarons."}}, "run_times": {"this_property": ["r²SCAN+U+rVV10 single point with band energies, 6 runs (12 atoms, 168 k-points, spin-polarised): from 15 s (bands at 2 k-points) to 40 s (bands at 320 k-points) on 16 vCPUs (AMD EPYC), summing to 2.9 min.", "BoltzTraP2, band interpolation and Boltzmann transport (12 atoms, 8 bands, 614 irreducible k-points): 10 s on 4 vCPUs (AMD EPYC).", "Together these used 46 vCPU-minutes."]}}